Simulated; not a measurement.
{"formula": "La8IrPt3Te4", "space_group": "R-3m", "property": "Bader charges", "method": {"name": "r²SCAN+rVV10, with Bader's analysis of the density", "program": "our DFT code", "known_error": "In our tests on over 100 crystals, our DFT code's and VASP's mean charges of an element differed by 0.01 e in the median, and by about 0.3 e at most, in perchlorates, where our DFT code's match a calculation with all the electrons."}, "notes": ["A Bader charge is not an oxidation state: in a salt it's usually smaller, and in an alloy it also counts how the atoms share the space.", "Our own script averages the atoms' charges, and gives any maximum of the density on a bond between two like atoms of a non-metal or metalloid to those atoms.", "Electrons between the atoms, as in an electride, count as an atom's unless the density has a maximum there.", "The values leave out spin–orbit coupling."], "structure": {"cell": {"a": 8.571, "c": 23.062}, "sites": [["La", "6c", 0, 0, 0.262], ["La", "18h", 0.1632, 0.8368, 0.0709], ["Ir", "3a", 0, 0, 0], ["Pt", "9e", 0.5, 0, 0], ["Te", "3b", 0, 0, 0.5], ["Te", "9d", 0.5, 0, 0.5]], "relaxed_in": "r²SCAN+rVV10", "starting_structure": "a calculated one from the Alexandria database"}, "values": {"mean_charges_e": {"La": 1.55, "Ir": -1.95, "Pt": -1.78, "Te": -1.28}, "mean_basin_volumes_Å3": {"La": 23.1, "Ir": 34.0, "Pt": 34.4, "Te": 41.8}}, "ground_state": {"method": "r²SCAN+rVV10", "program": "our DFT code", "energy_above_hull_meV_per_atom": 37, "magnetic_order": "none"}, "run_times": {"this_property": ["Our DFT code, r²SCAN+rVV10 single point with Bader charges (16 atoms, 448 k-points): 93 s on 16 vCPUs (Intel Xeon)."]}}